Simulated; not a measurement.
{"formula": "Co2CrGa", "space_group": "Fm-3m", "property": "optical response and colour of a metal", "method": {"name": "r²SCAN", "program": "dft", "known_error": "In our tests on 21 metals, its reflectance near 633 nm missed the measured one by 4 percentage points in the median, but by 19 to 28 in copper, TiN and AuAl₂, and in an earlier test by 38 in VN."}, "notes": ["The spectrum is that of independent particles, without local fields or spin–orbit coupling. The free electrons' damping isn't calculated, but taken as 0.1 eV. The transitions between bands are smeared by 0.1 eV, and their lifetimes, which would smooth peaks and dips, are left out.", "A reflectance is a flat surface's at normal incidence, and the colour is that of its mirror reflection in daylight. They and ε are means over polarisations. The film is free-standing and has that mean ε, and the sunlight is AM1.5G. The sphere is far smaller than the wavelength, and a value for a range is a mean over photon energy.", "These are the figures of the magnetic order that is given, and can change much with that order. The plasma energy and colour can be far off if the moments are false.", "The lowest plasmon is taken as the first energy at which ε₁ rises through zero with an ε₂ under 2, or under 5 if that zero is sharp. The strongest peak of energy loss can lie far higher. Over 8 eV ε₁ often grazes zero, so the plasmon can be many eV wide, and another zero could have counted. Its energy hasn't been tested against measurement.", "The remaining notes are on the crystal's structure and ground state.", "r²SCAN puts the magnetic metals Cr, Fe and Co too low in energy beside many of their compounds, so one that has been made can seem unstable, most of all where that element is among its competing phases.", "r²SCAN can give a metal moments that are too large, or that the real one lacks, and can choose the wrong order."], "caution": "The crystal's structure or ground state is in some doubt; see the notes after the results.", "structure": {"cell": {"a": 5.674}, "sites": [["Co", "8c", 0.25, 0.25, 0.25], ["Cr", "4a", 0, 0, 0], ["Ga", "4b", 0.5, 0.5, 0.5]], "relaxed_in": "r²SCAN", "starting_structure": "a measured one from the Crystallography Open Database"}, "values": {"unscreened_plasma_energy_of_free_electrons_eV": 2.97, "lowest_plasmon_eV": 16.62, "interband_onset_eV": null, "reflectance_percent": {"450 nm": 62, "550 nm": 57, "633 nm": 53, "650 nm": 52}, "permittivity_at_633_nm": {"ε1": 21, "ε2": 24}, "interband_ε2": {"0.5 eV": 75, "0.75 eV": 40, "1 eV": 23, "1.25 eV": 16, "1.5 eV": 18, "2 eV": 26, "3 eV": 34, "5 eV": 6.1}, "colour_CIELAB": {"L*": 80, "a*": 0, "b*": -5, "C*": 5}, "sunlight_absorbed_by_an_opaque_piece_percent": 44, "daylight_through_a_10_nm_film_percent": 13, "absorption_of_a_small_sphere_in_water_um2_per_um3": {"400 to 700 nm": 6.5, "700 to 1350 nm": 4.4}, "mean_interband_ε2_from_800_to_2500_nm": 31}, "ground_state": {"method": "r²SCAN", "program": "dft", "energy_above_hull_meV_per_atom": 35, "magnetic_order": "ferromagnetic"}, "notes_on_the_results": {"notes": ["The mean ε₁ first rises through zero at 0.35 eV, but with an ε₂ of 83 that is too damped to count as a plasmon. The lowest zero that is sharp, or has little loss, is the plasmon at 16.62 eV.", "Up to 8 eV, the mean ε₂ of the transitions between bands has local peaks of 75 at 0.5 eV, 39 at 2.8 eV and 7.3 at 6.0 eV. It is already over 1 at 0.3 eV, the lowest energy that is looked at, so no onset is given. A clear window, in which it stays under 1 just above the plasmon, is looked for only where the plasmon lies under 5 eV.", "Between 0.5 and 5 eV, a small sphere of it in water absorbs with its most prominent peak at 1.12 eV, where its cross-section for each volume is 5.6 μm² per μm³ and ε is 4.1 + 18i. By 5 eV that cross-section has risen further, to 86. The sphere's plasmon needs ε₁ near −3.5 and a small ε₂.", "The remaining notes are on the crystal's structure and ground state.", "Its volume ends 7% smaller than in the measured structure from which it began, which is beyond the usual error."]}, "run_times": {"this_property": ["r²SCAN single point with independent-particle optics (4 atoms, 6,912 k-points, 31 empty bands, spin-polarised): 2.9 min on 4 vCPUs (AMD EPYC)."]}}